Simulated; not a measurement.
{"title": "AsH₃(g) → AsH₂* + H*, at two bonded surface atoms (bare Ga and bare Sb) on GaAs(110)", "sort": "dissociative adsorption", "process": "epitaxy on GaAs from the vapour, or its doping, pretreatment or contamination", "equation": "AsH₃(g) → AsH₂* + H*", "surface": "GaAs(110): unreconstructed, and the face of cleavage rather than the usual one of growth. It is clean. The site is two bonded surface atoms (Ga and Sb), which are bare. In the equation, * marks a group on the surface.", "molecules": ["arsine"], "series": [{"series": "dissociative adsorption, as the site's atoms change (reaction: AsH₃(g) → AsH₂* + H*; crystal: GaAs; face: (110); cover of the other sites: none; site: two bonded surface atoms)", "what_changes": "the site's atoms", "here": "at two bonded surface atoms (bare Ga and bare Sb)"}, {"series": "dissociative adsorption, as the reaction changes (crystal: GaAs; face: (110); cover of the other sites: none; at two bonded surface atoms (bare Ga and bare Sb))", "what_changes": "the reaction", "here": "AsH₃(g) → AsH₂* + H*"}], "method": {"slab": "The slab has 5 atomic layers, and was built at the bulk's r²SCAN+rVV10 lattice constants. Its lowest layer is held, as is the underside's ending of H. The top's reconstruction and cover were chosen, and weren't tested against others. For this record DFT relaxed all but the 24 held atoms of the slab's 72 (Ga₃₀SbAs₂₉H₁₂), in a periodic cell of 11.98 by 11.30 Å at 90° (1.35 nm²) that is 25 Å high.", "dft": "Plane-wave PAW DFT in our DFT code, with a cutoff of 510 eV (around which the plane waves fade out), a 2×2 mesh of k-points shifted from Γ by 0.5 and 0.5 of a step, Gaussian smearing of 0.02 eV and a dipole correction. Each gas is one molecule in a box, at the same cutoff. Structures were converged on r²SCAN+rVV10's own forces, to 0.03 eV/Å unless a doubt says otherwise, by our optimiser, in which a learned potential only chooses the next point. Each energy is then a single point with a search for lower electronic states, magnetic ones included. The values in HSE06-D3(BJ), rev-vdW-DF2, RPBE and ωB97M-V are such single points on r²SCAN+rVV10's structures, and not those methods' own minima or saddles. RPBE has no dispersion term, so can put a state that dispersion binds, as it does a large adsorbed molecule, far too high.", "search": "Paths were searched with the potential PET-MAD (PET-MAD-S 1.6, learned from r²SCAN without spin), with D3(BJ) added. From 2 choices of reacting atoms it relaxed 102 poses with the bonds half made, tried to climb from 15 of them to saddles, and drove the bonds from 10 other starts, and found 14 paths, repeats included. The choices were of these sorts: AsH₂ goes to the Ga atom and H to the Sb atom; AsH₂ goes to the Sb atom and H to the Ga atom. 3 of the lowest paths were then tried in DFT. The record gives one that runs downhill from the gas if there is one, and otherwise the lowest, preferring those without side reactions. Each saddle has a negative curvature in DFT, and was followed down on both sides. A lower path, or another reaction altogether, may exist. Any barrier between the gas and the path's start wasn't searched for in DFT.", "zero_point_terms": "They are harmonic, from the vibrations of 10 atoms at and around the reacting bonds, with all the others held. Each is for r²SCAN+rVV10's own states, and needn't suit a method whose value is between others.", "warnings": "The optimiser's points go through the program's interface for dynamics, which can warn of a trajectory's energy whenever the search jumps to an unrelated structure. A real change of electronic state at a given structure shows against its single point, and is then listed as a doubt."}, "known_errors": ["This sort of step missed our check against measurements. Against 3 measured activation energies of hydrides' and HCl's sticking on Si(001) and Ge(001), with zero-point terms added and the lowest of our mechanisms for each, r²SCAN+rVV10 was off by 0.33 eV on average (98% of their mean size), and too low in each. On the same structures the error was 0.26 eV (77%) in HSE06-D3(BJ), 0.21 eV (62%) in rev-vdW-DF2, 0.19 eV (57%) in RPBE. An apparent activation energy of sticking is only a rough measure of the saddle's energy from the gas.", "In 94 random steps of this kind, a second search with two to four times the tries found a path more than 0.1 eV lower, or one with no barrier, in 6, where barriers averaged 1.0 eV. Six slower ones hadn't ended, and neither search can find a mechanism that wasn't among its routes.", "On our structures, mostly of non-metals, VASP's single points repeated 133 of r²SCAN+rVV10's barriers to 0.008 eV on average (1% of their mean size), and 159 reaction energies to 0.012 eV (1%). A finer k-mesh moved such values by under 0.01 eV on average (under 1%), and by 0.17 eV at most.", "Energies are electronic ones, extrapolated to no smearing, with no zero-point, thermal or entropy terms and no spin–orbit coupling. They hold for this slab and coverage, and the slab's size wasn't varied for this case."], "reacting_bonds": {"site_and_mechanism": "AsH₂ goes to the Ga atom and H to the Sb atom", "bonds_to_form": ["As73–Ga5", "H74–Sb2"], "bonds_to_break": ["As73–H74"]}, "outcome": "One saddle was found on the path.", "values": [{"quantity": "barrier", "definition": "The energy of the saddle less that of the adsorbed complex. The path itself starts 0.34 eV above the latter, and no barrier between those two was calculated.", "eV": {"r²SCAN+rVV10": 1.13, "HSE06-D3(BJ)": 1.2, "rev-vdW-DF2": 1.01, "RPBE": 1.04, "ωB97M-V": 1.44}, "agreement": "The slab's 4 methods with dispersion span 0.43 eV, or 38% of r²SCAN+rVV10's value.", "zero_point_term_to_add_eV": {"r²SCAN+rVV10": -0.1}}, {"quantity": "saddle's energy from the gas", "definition": "The energy of the saddle less that of the reactants apart. It's negative where the saddle lies below the gas's level.", "eV": {"r²SCAN+rVV10": 0.46, "HSE06-D3(BJ)": 0.35, "rev-vdW-DF2": 0.51, "RPBE": 1.01, "ωB97M-V": 0.76}, "agreement": "The slab's 4 methods with dispersion agree on the sign, and span 0.41 eV, or 89% of r²SCAN+rVV10's value. RPBE, without dispersion, has the same sign as r²SCAN+rVV10.", "zero_point_term_to_add_eV": {"r²SCAN+rVV10": -0.04}}, {"quantity": "reverse barrier", "definition": "The energy of the saddle less that of the path's end.", "eV": {"r²SCAN+rVV10": 0.56, "HSE06-D3(BJ)": 0.59, "rev-vdW-DF2": 0.52, "RPBE": 0.51, "ωB97M-V": 0.83}, "agreement": "The slab's 4 methods with dispersion span 0.31 eV, or 55% of r²SCAN+rVV10's value.", "zero_point_term_to_add_eV": {"r²SCAN+rVV10": -0.04}}, {"quantity": "adsorption energy", "definition": "The energy of the adsorbed complex less that of the reactants apart. It's negative where the gas binds, before it reacts. Only places near the reacting sites were searched.", "eV": {"r²SCAN+rVV10": -0.67, "HSE06-D3(BJ)": -0.85, "rev-vdW-DF2": -0.5, "RPBE": -0.03, "ωB97M-V": -0.68}, "agreement": "The slab's 4 methods with dispersion agree on the sign, and span 0.35 eV, or 52% of r²SCAN+rVV10's value.", "zero_point_term_to_add_eV": {"r²SCAN+rVV10": 0.06}}, {"quantity": "reaction energy", "definition": "The energy of the path's end less that of the reactants apart. It's negative where the step releases energy. The product is the minimum in which this path ends, and may not be the lowest.", "eV": {"r²SCAN+rVV10": -0.1, "HSE06-D3(BJ)": -0.24, "rev-vdW-DF2": -0.01, "RPBE": 0.5, "ωB97M-V": -0.07}, "agreement": "The slab's 4 methods with dispersion agree on the sign, and span 0.23 eV. RPBE, without dispersion, has the opposite sign to r²SCAN+rVV10.", "zero_point_term_to_add_eV": {"r²SCAN+rVV10": 0.0}}, {"quantity": "reaction energy to the lowest product found", "definition": "The same equation's energy, to the lowest product of a separate search over sites and conformers, which a learned potential proposed and DFT relaxed. No path to that product was calculated. This case's series take this value. Its route or site, before it relaxed: AsH₂ goes to the Sb atom and H to the Ga atom. In it Sb2 is bonded to Ga4, As73, Ga14 and Ga5; Ga5 is bonded to H74, As3, As17 and Sb2; As73 is bonded to H76, H75 and Sb2; H74 is bonded to Ga5.", "eV": {"r²SCAN+rVV10": -0.61, "HSE06-D3(BJ)": -0.79, "rev-vdW-DF2": -0.46, "RPBE": 0.07, "ωB97M-V": -0.63}, "agreement": "The slab's 4 methods with dispersion agree on the sign, and span 0.33 eV, or 54% of r²SCAN+rVV10's value. RPBE, without dispersion, has the opposite sign to r²SCAN+rVV10."}], "rate_constants": {"about": "log₁₀ of rates in s⁻¹ over one saddle at one site, by harmonic transition-state theory. Each takes its method's energies, and r²SCAN+rVV10's quantum vibrations of the atoms that the zero-point terms cover, with those under 50 cm⁻¹ raised to that. The spread is that of the methods with dispersion. It isn't the whole error, since tunnelling, other paths, anharmonic motion and the other atoms' entropy are left out. None is given where a barrier is too low for the theory, or from a molecule that the method binds by under 3kT. They haven't been checked against measurements, and aren't rates of growth or etching.", "tables": [{"of": "From the gas over the saddle. It's for a free site and an ideal gas at 1 Torr, and holds while adsorbed molecules mostly desorb again. None is given where they would mostly fill the site.", "rates": [{"celsius": 400, "log10_per_second": {"r²SCAN+rVV10": -0.8, "HSE06-D3(BJ)": 0.0, "rev-vdW-DF2": -1.2, "RPBE": -5.0, "ωB97M-V": -3.1}, "spread_in_decades": 3.1}, {"celsius": 550, "log10_per_second": {"r²SCAN+rVV10": -0.1, "HSE06-D3(BJ)": 0.5, "rev-vdW-DF2": -0.4, "RPBE": -3.5, "ωB97M-V": -2.0}, "spread_in_decades": 2.5}, {"celsius": 700, "log10_per_second": {"r²SCAN+rVV10": 0.4, "HSE06-D3(BJ)": 1.0, "rev-vdW-DF2": 0.2, "RPBE": -2.4, "ωB97M-V": -1.2}, "spread_in_decades": 2.2}]}, {"of": "From the adsorbed complex over the saddle. The molecule can desorb instead, so this doesn't rank gases by how readily they react.", "rates": [{"celsius": 400, "log10_per_second": {"r²SCAN+rVV10": 5.0, "HSE06-D3(BJ)": 4.5, "rev-vdW-DF2": 5.9, "RPBE": null, "ωB97M-V": 2.7}, "spread_in_decades": 3.2}, {"celsius": 550, "log10_per_second": {"r²SCAN+rVV10": 6.5, "HSE06-D3(BJ)": 6.0, "rev-vdW-DF2": 7.2, "RPBE": null, "ωB97M-V": 4.5}, "spread_in_decades": 2.7}, {"celsius": 700, "log10_per_second": {"r²SCAN+rVV10": 7.5, "HSE06-D3(BJ)": 7.1, "rev-vdW-DF2": 8.1, "RPBE": null, "ωB97M-V": 5.8}, "spread_in_decades": 2.3}]}, {"of": "Backwards from the path's end over the saddle.", "rates": [{"celsius": 400, "log10_per_second": {"r²SCAN+rVV10": 8.7, "HSE06-D3(BJ)": 8.4, "rev-vdW-DF2": 9.0, "RPBE": 9.1, "ωB97M-V": 6.6}, "spread_in_decades": 2.4}, {"celsius": 550, "log10_per_second": {"r²SCAN+rVV10": 9.4, "HSE06-D3(BJ)": 9.2, "rev-vdW-DF2": 9.7, "RPBE": 9.7, "ωB97M-V": 7.7}, "spread_in_decades": 2.0}, {"celsius": 700, "log10_per_second": {"r²SCAN+rVV10": 9.9, "HSE06-D3(BJ)": 9.8, "rev-vdW-DF2": 10.2, "RPBE": 10.2, "ωB97M-V": 8.5}, "spread_in_decades": 1.7}]}]}, "states": {"about": "All of these are r²SCAN+rVV10's, unless a key names another method. An atom's number is its place in the cell, and a bonded neighbour is any atom within about 1.3 times the sum of the covalent radii, which at a saddle can be a mere contact. Energies count from the surface before the step, with any arriving gas far away. An imaginary wavenumber is from DFT's curvature along a direction that the optimiser's model gave, so its size is a lower limit. Stiff vibrations are the harmonic ones above 1300 cm⁻¹, of the atoms around the reacting bonds alone. A slab's gap and edges are those of the whole thin slab at its k-points, surface states and underside included, so they aren't the material's own. Those points omit Γ, so they can overstate even the slab's gap, and serve only to compare states. Where a molecule has no bound empty level, its LUMO is a state of its box. The dipole is the whole cell's, and is positive where its positive end is on top.", "in_order": [{"state": "the surface before the step", "is": "a minimum", "bonded_neighbours_Å": {"Sb2": "Ga5 2.59, Ga4 2.59, Ga14 2.68", "Ga5": "As3 2.40, As17 2.41, Sb2 2.59"}, "bader_charges_e": {"Sb2": -0.28, "Ga5": 0.56}, "gap_eV": {"r²SCAN+rVV10": 1.73, "HSE06-D3(BJ)": 2.11}, "band_edges_from_the_vacuum_eV": {"r²SCAN+rVV10": {"highest_filled": -5.47, "lowest_empty": -3.73}, "HSE06-D3(BJ)": {"highest_filled": -5.64, "lowest_empty": -3.52}}, "dipole_e_Å": -0.11}, {"state": "the arriving gas", "is": "a molecule of AsH₃", "lengths_Å": {"As73–H74": 1.52}, "stiff_vibrations_per_cm": [2189, 2204, 2204], "bonded_neighbours_Å": {"As73": "H76 1.52, H75 1.52, H74 1.52", "H74": "As73 1.52"}, "bader_charges_e": {"As73": 0.75, "H74": -0.25}, "homo_lumo_gap_eV": {"r²SCAN+rVV10": 6.79, "HSE06-D3(BJ)": 6.85}}, {"state": "the adsorbed complex", "is": "a minimum off the path, the lowest that was found with the gas whole, which may lie at another site", "energy_eV": -0.67, "lengths_Å": {"As73–H74": 1.51, "As73–Ga5": 2.63, "As73–As3": 3.7}, "stiff_vibrations_per_cm": [2217, 2243, 2261], "bonded_neighbours_Å": {"As3": "Ga6 2.39, Ga5 2.43, Ga15 2.45", "Ga5": "As17 2.42, As3 2.43, As73 2.63, Sb2 2.62", "As73": "H76 1.50, H75 1.50, H74 1.51, Ga5 2.63", "H74": "As73 1.51"}, "bader_charges_e": {"As3": -0.67, "Ga5": 0.59, "As73": 0.74, "H74": -0.22, "sum over the atoms from the gas": 0.12}, "gap_eV": {"r²SCAN+rVV10": 1.77, "HSE06-D3(BJ)": 2.16}, "dipole_e_Å": 0.24}, {"state": "the path's start", "is": "a minimum", "energy_eV": -0.33, "lengths_Å": {"As73–Ga5": 3.4, "H74–Sb2": 3.77, "As73–H74": 1.54}}, {"state": "the saddle", "is": "a saddle", "energy_eV": 0.46, "lengths_Å": {"As73–Ga5": 2.58, "H74–Sb2": 2.1, "As73–H74": 2.09}, "angles_deg": {"H74–As73–Ga5": 41, "As73–H74–Sb2": 162}, "imaginary_wavenumber_per_cm": 583, "stiff_vibrations_per_cm": [1355, 2148, 2176], "bonded_neighbours_Å": {"Sb2": "H74 2.10, Ga4 2.60, Ga14 2.67, Ga5 2.85", "Ga5": "H74 1.71, As3 2.40, As17 2.41, As73 2.58, Sb2 2.85", "As73": "H75 1.52, H76 1.52, Ga5 2.58", "H74": "Ga5 1.71, Sb2 2.10"}, "bader_charges_e": {"Sb2": -0.17, "Ga5": 0.69, "As73": 0.39, "H74": -0.23, "sum over the atoms from the gas": -0.31}, "gap_eV": {"r²SCAN+rVV10": 1.76, "HSE06-D3(BJ)": 2.13}, "dipole_e_Å": -0.05}, {"state": "the path's end", "is": "a minimum", "energy_eV": -0.1, "lengths_Å": {"As73–Ga5": 2.43, "H74–Sb2": 1.75, "As73–H74": 3.43}, "stiff_vibrations_per_cm": [1773, 2131, 2161], "bonded_neighbours_Å": {"Sb2": "H74 1.75, Ga4 2.60, Ga14 2.67, Ga5 3.32", "Ga5": "H74 1.84, As3 2.41, As73 2.43, As17 2.45, Sb2 3.32", "As73": "H75 1.52, H76 1.53, Ga5 2.43", "H74": "Sb2 1.75, Ga5 1.84"}, "bader_charges_e": {"Sb2": 0.13, "Ga5": 0.73, "As73": 0.29, "H74": -0.38, "sum over the atoms from the gas": -0.58}, "gap_eV": {"r²SCAN+rVV10": 1.79, "HSE06-D3(BJ)": 2.18}, "dipole_e_Å": -0.15, "other_bonds_since_the_reactants": "Ga5–H74 formed, and Sb2–Ga5 parted"}]}, "structures": {"about": "Positions in Å of the reacting groups and the atoms that hold them, with the vacuum along +z. The slab is periodic in its plane, so two bonded atoms may be printed a cell apart. The minima and saddles are r²SCAN+rVV10's.", "the path's start": "Sb2 3.99 1.11 15.75; As3 8.03 1.13 15.48; Ga4 1.92 2.40 14.88; Ga5 6.08 2.44 14.93; Ga14 3.99 -0.06 13.35; As17 6.00 4.17 13.25; As73 7.13 4.03 17.73; H74 6.34 3.99 16.42; H75 6.17 5.08 18.28; H76 6.30 2.89 18.31", "the saddle": "Sb2 3.99 1.07 15.73; As3 8.03 1.07 15.49; Ga4 1.91 2.37 14.89; Ga5 6.27 2.66 15.11; Ga14 4.01 -0.05 13.30; As17 5.99 4.16 13.25; As73 6.46 3.97 17.32; H74 5.08 2.76 16.34; H75 5.12 4.67 17.45; H76 6.06 2.84 18.25", "the path's end": "Sb2 3.90 1.06 15.72; As3 7.99 1.09 15.48; Ga4 1.81 2.36 14.86; Ga5 6.55 3.01 15.36; Ga14 3.96 -0.08 13.30; As17 6.04 4.18 13.27; As73 6.59 4.13 17.51; H74 4.82 2.42 15.13; H75 5.36 4.97 17.21; H76 5.74 3.00 18.09"}, "run_times": ["relaxations with the learned potential PET-MAD and D3(BJ) (72 atoms): 19 s on 8 vCPUs (AMD EPYC).", "search for the step's paths with the learned potential PET-MAD and D3(BJ) (76 atoms): 1,168 s on 16 vCPUs (AMD EPYC).", "r²SCAN+rVV10 relaxation in our DFT code, with the learned potential PET-MAD choosing the steps, 7 runs (72 to 76 atoms): 98 to 465 s each on 16 vCPUs (AMD EPYC, Intel Xeon).", "r²SCAN+rVV10 single point in our DFT code, with a search for lower electronic states, 10 runs (72 to 76 atoms): 109 to 270 s each on 16 vCPUs (AMD EPYC, Intel Xeon, Intel Xeon 6975P-C).", "r²SCAN+rVV10 relaxation of a molecule in our DFT code, with the learned potential PET-MAD choosing the steps (4 atoms): 14 s on 8 vCPUs (AMD EPYC).", "r²SCAN+rVV10 single point of a molecule in our DFT code, with a search for lower electronic states (4 atoms): 15 s on 8 vCPUs (AMD EPYC).", "r²SCAN+rVV10 search for saddles and their ends in our DFT code, with the learned potential PET-MAD choosing the steps (76 atoms): 1,561 s on 16 vCPUs (Intel Xeon).", "rev-vdW-DF2 single point of a molecule in our DFT code, with a search for lower electronic states (4 atoms): 11 s on 8 vCPUs (AMD EPYC).", "RPBE single point of a molecule in our DFT code, with a search for lower electronic states (4 atoms): 7 s on 8 vCPUs (AMD EPYC).", "HSE06-D3(BJ) single point of a molecule in our DFT code, with a search for lower electronic states (4 atoms): 12 s on 8 vCPUs (AMD EPYC).", "ωB97M-V single point of a molecule in our DFT code, with a search for lower electronic states (4 atoms): 36 s on 8 vCPUs (AMD EPYC).", "rev-vdW-DF2 single point in our DFT code, with a search for lower electronic states, 2 runs (72 to 76 atoms): 78 to 192 s each on 16 vCPUs (AMD EPYC, Intel Xeon).", "RPBE single point in our DFT code, with a search for lower electronic states, 2 runs (72 to 76 atoms): 75 to 129 s each on 16 vCPUs (AMD EPYC, Intel Xeon).", "HSE06-D3(BJ) single point in our DFT code, with a search for lower electronic states, 2 runs (72 to 76 atoms): 21 to 24 s each on one H100.", "ωB97M-V single point in our DFT code, with a search for lower electronic states, 2 runs (72 to 76 atoms): 55 to 66 s each on one H100.", "rev-vdW-DF2 single points on 3 structures in our DFT code, with a search for lower electronic states (76 atoms): 373 s on 16 vCPUs (AMD EPYC).", "RPBE single points on 3 structures in our DFT code, with a search for lower electronic states (76 atoms): 287 s on 16 vCPUs (AMD EPYC).", "HSE06-D3(BJ) single points on 3 structures in our DFT code, with a search for lower electronic states (76 atoms): 63 s on one H100.", "ωB97M-V single points on 3 structures in our DFT code, with a search for lower electronic states (76 atoms): 157 s on one H100.", "r²SCAN+rVV10 force constants by finite differences in our DFT code, 4 runs (72 to 76 atoms): 586 to 1,777 s each on 16 vCPUs (AMD EPYC, Intel Xeon, Intel Xeon 6975P-C).", "r²SCAN+rVV10 force constants by finite differences in our DFT code (4 atoms): 38 s on 8 vCPUs (AMD EPYC).", "search for the lowest product with the learned potential PET-MAD and D3(BJ) (76 atoms): 189 s on 16 vCPUs (AMD EPYC)."]}